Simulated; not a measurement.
{"material": "amorphous Mg₀.₉Hf₀.₁O₁.₁ on Ge", "family": "amorphous insulators on silicon, germanium and other cubic channels", "design": {"channel": "Ge", "host": "Mg", "guest": "Hf", "share": 0.1, "nitrogen": 0}, "what": "one periodic stack of amorphous Mg₀.₉Hf₀.₁O₁.₁ and Ge(001), with two interfaces", "formula": "Hf7Mg66Ge88O96", "method": "A stack is periodic, with two abrupt interfaces on Ge(001), and has no native oxide, interlayer, hydrogen or fixed charge. The insulator has just enough extra anions to take the electrons of the faces' cut bonds. The insulator was melted and quenched between the faces by the learned potential PET-MAD, with every mass set to 25 u, under restraints that keep the channel whole, its back bonds free of anions, the anions apart and the film unpolarised. Then r²SCAN relaxed it for up to about eight steps at one k-point, with the channel's inner planes held, and lined up the two sides by the potentials at their atoms. The insulator's edges are medians over 6 cells of the glass alone, which PET-MAD quenched and r²SCAN relaxed. They are from PBE0 with 1/ε∞ of exact exchange, in one snapshot of PET-MAD's zero-point and 300 K vibrations. The channel's edges are HSE06's at r²SCAN's lattice, with the valence edge raised as spin–orbit coupling raises r²SCAN's. The code is our DFT code, but for the channel's lattice and spin–orbit shift and the glass's ε∞, which are VASP's.", "check_against_measurements": {"summary": "This method failed its check, against internal photoemission from one group on 12 channels and photoemission from seven groups on silicon. Between channels, a change in the insulator's conduction edge over the channel's valence edge was 0.68 eV off (root mean square), where 0.5 was allowed and predicting no change gives 0.70. A change of insulator was 0.69 eV off for electrons, against 0.64, and 0.87 for holes, against 0.92. Without silica, both were about twice as far off as predicting no change. Against internal photoemission, the conduction edges of insulators other than silica lay 0.5 eV too low on silicon, on average, and 0.5 eV too high on germanium. Barriers for holes were 0.7 eV too high on average, and Al₂O₃'s and HfO₂'s on silicon 0.9 to 2.3 eV too high. Nine of the alloy channels weren't compared, SiGe among them. The channel's gap, which the barrier for electrons subtracts, is unchecked, as are the density, the permittivity and the bonds.", "properties": {}}, "caveats": ["The potential feels no long-range field, and it sets where the ions near the interface end up, and so the interface's dipole. Melting eight pairs again in r²SCAN moved their mean barriers by up to 0.7 eV, and the standard errors leave that out.", "A stack has a gap if r²SCAN gives it over 0.3 eV at its one k-point. The others are averaged in, and the mean is unsound if they are the majority.", "By our own rule, a cell is partly crystallised if its cations' strongest Bragg peak is over half a perfect crystal's. Glassy ones have 0.15 to 0.4 of it, and some lie between.", "The hybrid's gaps of these glasses can miss those of real films by about 2 eV either way. Silica's is 9.9 eV against a measured 8.9 (Afanas'ev and Stesmans, 2000)."], "this_stack": {"electron_barrier_ev": 2.143, "hole_barrier_ev": 3.093, "r2scan_gap_at_one_k_point_ev": 0.67}, "mean_of_all_stacks": {"electron_barrier_ev": 2.441, "hole_barrier_ev": 2.795, "percent_with_a_gap": 90.0}, "partly_crystallised": false, "strongest_bragg_peak_of_the_cations": 0.172, "mean_atom_of_the_channel_faces": {"bonds_to_insulator_anions": 2.125, "bonds_to_insulator_cations": 0.312, "bonds_along_the_face": 0.0, "share_with_under_four_bonds": 0.0}, "largest_force_left_ev_angstrom": 0.033, "quench_ps": 13.8, "structure_from_learned_potential": {"lattice_angstrom": [[11.361, 0.0, 0.0], [0.0, 11.361, 0.0], [0.0, 0.0, 31.84]], "sites_fractional": [["Ge", 0.0329, 0.9989, 0.4475], ["Ge", 0.2246, 0.2393, 0.4624], ["Ge", 0.9847, 0.4889, 0.4469], ["Ge", 0.2866, 0.7821, 0.4427], ["Ge", 0.4917, 0.9993, 0.4489], ["Ge", 0.7872, 0.2555, 0.4623], ["Ge", 0.5226, 0.5293, 0.4484], ["Ge", 0.7397, 0.7497, 0.4386], ["Ge", 0.1286, 0.3713, 0.4059], ["Ge", 0.3635, 0.1358, 0.4061], ["Ge", 0.1414, 0.8808, 0.3977], ["Ge", 0.3828, 0.6279, 0.401], ["Ge", 0.6375, 0.368, 0.4081], ["Ge", 0.883, 0.1233, 0.4065], ["Ge", 0.6229, 0.8893, 0.3996], ["Ge", 0.877, 0.6237, 0.3999], ["Ge", 0.0026, 0.2501, 0.3591], ["Ge", 0.2606, 0.009, 0.3554], ["Ge", 0.005, 0.7517, 0.3578], ["Ge", 0.2504, 0.5001, 0.3594], ["Ge", 0.501, 0.2533, 0.3608], ["Ge", 0.756, 0.0078, 0.3579], ["Ge", 0.5034, 0.755, 0.3561], ["Ge", 0.7465, 0.4975, 0.3578], ["Ge", 0.125, 0.125, 0.3122], ["Ge", 0.375, 0.375, 0.3122], ["Ge", 0.125, 0.625, 0.3122], ["Ge", 0.375, 0.875, 0.3122], ["Ge", 0.625, 0.125, 0.3122], ["Ge", 0.875, 0.375, 0.3122], ["Ge", 0.625, 0.625, 0.3122], ["Ge", 0.875, 0.875, 0.3122], ["Ge", 0.0, 0.0, 0.2676], ["Ge", 0.25, 0.25, 0.2676], ["Ge", 0.0, 0.5, 0.2676], ["Ge", 0.25, 0.75, 0.2676], ["Ge", 0.5, 0.0, 0.2676], ["Ge", 0.75, 0.25, 0.2676], ["Ge", 0.5, 0.5, 0.2676], ["Ge", 0.75, 0.75, 0.2676], ["Ge", 0.125, 0.375, 0.223], ["Ge", 0.375, 0.125, 0.223], ["Ge", 0.125, 0.875, 0.223], ["Ge", 0.375, 0.625, 0.223], ["Ge", 0.625, 0.375, 0.223], ["Ge", 0.875, 0.125, 0.223], ["Ge", 0.625, 0.875, 0.223], ["Ge", 0.875, 0.625, 0.223], ["Ge", 0.0, 0.25, 0.1784], ["Ge", 0.25, 0.0, 0.1784], ["Ge", 0.0, 0.75, 0.1784], ["Ge", 0.25, 0.5, 0.1784], ["Ge", 0.5, 0.25, 0.1784], ["Ge", 0.75, 0.0, 0.1784], ["Ge", 0.5, 0.75, 0.1784], ["Ge", 0.75, 0.5, 0.1784], ["Ge", 0.125, 0.125, 0.1338], ["Ge", 0.375, 0.375, 0.1338], ["Ge", 0.125, 0.625, 0.1338], ["Ge", 0.375, 0.875, 0.1338], ["Ge", 0.625, 0.125, 0.1338], ["Ge", 0.875, 0.375, 0.1338], ["Ge", 0.625, 0.625, 0.1338], ["Ge", 0.875, 0.875, 0.1338], ["Ge", 0.9991, 0.0025, 0.0899], ["Ge", 0.2568, 0.2422, 0.0892], ["Ge", 0.0012, 0.497, 0.0906], ["Ge", 0.2526, 0.7497, 0.0885], ["Ge", 0.4996, 0.9999, 0.0883], ["Ge", 0.7515, 0.2495, 0.0867], ["Ge", 0.5024, 0.4995, 0.0867], ["Ge", 0.7532, 0.746, 0.0914], ["Ge", 0.1217, 0.3648, 0.0497], ["Ge", 0.3739, 0.1139, 0.0402], ["Ge", 0.123, 0.8746, 0.0473], ["Ge", 0.3766, 0.6303, 0.0419], ["Ge", 0.631, 0.3748, 0.0402], ["Ge", 0.8796, 0.1249, 0.0432], ["Ge", 0.6319, 0.8738, 0.0488], ["Ge", 0.879, 0.6226, 0.0478], ["Ge", 0.0235, 0.2338, 0.0002], ["Ge", 0.2218, 0.0031, 0.9978], ["Ge", 0.9861, 0.7624, 0.0048], ["Ge", 0.2497, 0.483, 0.0065], ["Ge", 0.4819, 0.2639, 0.9983], ["Ge", 0.775, 0.9721, 0.0048], ["Ge", 0.5293, 0.7426, 0.001], ["Ge", 0.7492, 0.5225, 0.9992], ["O", 0.3186, 0.7181, 0.5724], ["O", 0.6854, 0.4552, 0.7811], ["O", 0.0399, 0.7327, 0.8756], ["Mg", 0.952, 0.3023, 0.6001], ["Mg", 0.5235, 0.2272, 0.5061], ["O", 0.9522, 0.7428, 0.5565], ["O", 0.896, 0.0449, 0.7273], ["Mg", 0.7679, 0.8614, 0.6154], ["O", 0.9654, 0.617, 0.6347], ["Mg", 0.268, 0.0758, 0.689], ["Mg", 0.0295, 0.7704, 0.6126], ["Mg", 0.1492, 0.6163, 0.9136], ["Hf", 0.3714, 0.3251, 0.8266], ["O", 0.2465, 0.3757, 0.7852], ["Hf", 0.8463, 0.4741, 0.7508], ["Mg", 0.0162, 0.1993, 0.5137], ["O", 0.7097, 0.9907, 0.877], ["O", 0.9237, 0.8887, 0.645], ["Mg", 0.0835, 0.8666, 0.9135], ["O", 0.2453, 0.4966, 0.6526], ["O", 0.3684, 0.9809, 0.6522], ["Hf", 0.2867, 0.8473, 0.6176], ["O", 0.3692, 0.3792, 0.9976], ["O", 0.2733, 0.6596, 0.7364], ["Mg", 0.5516, 0.4795, 0.5514], ["O", 0.7825, 0.6979, 0.8834], ["O", 0.1752, 0.9625, 0.866], ["O", 0.0442, 0.3248, 0.6522], ["O", 0.1268, 0.9232, 0.5928], ["O", 0.5589, 0.6701, 0.8652], ["Mg", 0.9168, 0.6327, 0.9155], ["O", 0.4801, 0.2596, 0.9424], ["O", 0.8913, 0.3816, 0.4752], ["O", 0.4871, 0.4991, 0.7073], ["Mg", 0.7205, 0.017, 0.817], ["Hf", 0.699, 0.6004, 0.836], ["Mg", 0.8624, 0.602, 0.5816], ["Mg", 0.79, 0.7601, 0.772], ["Mg", 0.4982, 0.2943, 0.7045], ["O", 0.6266, 0.6976, 0.7844], ["O", 0.2911, 0.6958, 0.8904], ["Mg", 0.8298, 0.6548, 0.6701], ["Mg", 0.1256, 0.3613, 0.9128], ["O", 0.3977, 0.8782, 0.4685], ["Mg", 0.8723, 0.8755, 0.5268], ["O", 0.7644, 0.7978, 0.4902], ["O", 0.7218, 0.449, 0.8687], ["O", 0.2168, 0.4877, 0.9515], ["Mg", 0.3546, 0.6018, 0.6877], ["Mg", 0.6239, 0.2978, 0.7981], ["O", 0.3012, 0.06, 0.7502], ["O", 0.4434, 0.99, 0.8984], ["O", 0.1684, 0.1976, 0.9], ["O", 0.7128, 0.5494, 0.5458], ["Mg", 0.3143, 0.3178, 0.5472], ["Mg", 0.8463, 0.8621, 0.8688], ["Mg", 0.0017, 0.0241, 0.6183], ["O", 0.9136, 0.2192, 0.8766], ["O", 0.9504, 0.4435, 0.5645], ["O", 0.1404, 0.6164, 0.8058], ["O", 0.3575, 0.2485, 0.491], ["O", 0.4248, 0.7442, 0.649], ["Mg", 0.3734, 0.4074, 0.935], ["Mg", 0.6588, 0.1005, 0.6546], ["O", 0.5174, 0.4949, 0.9208], ["O", 0.5502, 0.0529, 0.4974], ["O", 0.7501, 0.18, 0.7973], ["O", 0.1107, 0.2462, 0.7338], ["O", 0.3362, 0.238, 0.6868], ["O", 0.436, 0.5063, 0.8111], ["O", 0.0535, 0.5694, 0.4879], ["O", 0.7778, 0.2906, 0.5843], ["Mg", 0.9784, 0.9656, 0.7757], ["Mg", 0.0972, 0.6758, 0.7486], ["O", 0.5773, 0.1028, 0.598], ["O", 0.7245, 0.6958, 0.6216], ["Mg", 0.2625, 0.0083, 0.8097], ["O", 0.7374, 0.2652, 0.93], ["O", 0.8557, 0.6149, 0.7981], ["O", 0.6301, 0.6447, 0.4576], ["O", 0.503, 0.5406, 0.6068], ["Mg", 0.2349, 0.317, 0.6448], ["Mg", 0.5522, 0.7058, 0.6056], ["O", 0.8491, 0.7657, 0.7167], ["Mg", 0.5011, 0.8288, 0.794], ["O", 0.8742, 0.8604, 0.9856], ["O", 0.7062, 0.0243, 0.9601], ["Mg", 0.7611, 0.1551, 0.7374], ["Hf", 0.611, 0.3481, 0.9029], ["O", 0.0025, 0.1456, 0.5731], ["Mg", 0.7991, 0.4023, 0.5343], ["O", 0.9981, 0.3154, 0.9554], ["Mg", 0.6087, 0.2732, 0.5964], ["O", 0.2362, 0.7389, 0.4936], ["Mg", 0.484, 0.0513, 0.7505], ["O", 0.0032, 0.8966, 0.4879], ["O", 0.467, 0.5475, 0.5015], ["Hf", 0.9916, 0.1894, 0.6952], ["Mg", 0.0594, 0.8876, 0.6893], ["Mg", 0.0895, 0.3937, 0.7627], ["O", 0.6685, 0.9283, 0.6612], ["O", 0.6037, 0.1353, 0.7132], ["O", 0.8399, 0.1644, 0.6542], ["Mg", 0.6216, 0.6445, 0.9219], ["O", 0.6424, 0.6378, 0.9856], ["O", 0.0157, 0.4933, 0.8927], ["Mg", 0.5043, 0.8785, 0.6776], ["Mg", 0.0694, 0.5079, 0.6641], ["Mg", 0.8169, 0.1335, 0.5614], ["O", 0.3232, 0.8407, 0.8079], ["O", 0.6108, 0.3208, 0.6553], ["O", 0.6762, 0.305, 0.4985], ["Mg", 0.815, 0.9189, 0.694], ["Mg", 0.0613, 0.7371, 0.5074], ["O", 0.2395, 0.9337, 0.9478], ["O", 0.0416, 0.7133, 0.9557], ["O", 0.2702, 0.2065, 0.5942], ["Mg", 0.3685, 0.8371, 0.9141], ["Mg", 0.6038, 0.9762, 0.5523], ["Mg", 0.7785, 0.3323, 0.6675], ["Mg", 0.4055, 0.096, 0.6056], ["O", 0.8562, 0.1586, 0.5014], ["Mg", 0.3278, 0.5599, 0.6037], ["O", 0.0972, 0.0588, 0.6717], ["Mg", 0.2923, 0.8339, 0.7467], ["O", 0.8413, 0.8945, 0.8064], ["O", 0.7769, 0.9666, 0.5661], ["O", 0.7647, 0.5015, 0.6906], ["O", 0.951, 0.3999, 0.7982], ["O", 0.8552, 0.3015, 0.7244], ["O", 0.5183, 0.7949, 0.9476], ["O", 0.1456, 0.3081, 0.5086], ["O", 0.3378, 0.1487, 0.8383], ["Mg", 0.2864, 0.5502, 0.7837], ["Mg", 0.2831, 0.2379, 0.7468], ["Mg", 0.5972, 0.9461, 0.9212], ["O", 0.5424, 0.265, 0.8527], ["Mg", 0.3877, 0.841, 0.5314], ["O", 0.0178, 0.5246, 0.7265], ["Mg", 0.1943, 0.76, 0.8403], ["O", 0.0254, 0.1036, 0.8104], ["Mg", 0.9045, 0.2404, 0.8149], ["Mg", 0.4994, 0.0852, 0.8509], ["O", 0.465, 0.2719, 0.7696], ["Mg", 0.4144, 0.5763, 0.8697], ["Mg", 0.3128, 0.6056, 0.5212], ["O", 0.5557, 0.9957, 0.8035], ["Mg", 0.652, 0.6926, 0.5186], ["O", 0.1653, 0.784, 0.6568], ["Mg", 0.2906, 0.0746, 0.8975], ["Mg", 0.1904, 0.0666, 0.5665], ["O", 0.2541, 0.4809, 0.5557], ["Mg", 0.8752, 0.369, 0.9141], ["O", 0.4615, 0.8765, 0.735], ["O", 0.5545, 0.8055, 0.5525], ["Mg", 0.8002, 0.1053, 0.9125], ["O", 0.1014, 0.8558, 0.7483], ["O", 0.1229, 0.1188, 0.9848], ["O", 0.3433, 0.9714, 0.5673], ["O", 0.8106, 0.5157, 0.9488], ["Hf", 0.0468, 0.1001, 0.8721], ["Mg", 0.5947, 0.4967, 0.6594], ["O", 0.1272, 0.1036, 0.4774], ["Mg", 0.9988, 0.5598, 0.8334], ["O", 0.4911, 0.3207, 0.5568], ["Mg", 0.0941, 0.4584, 0.5339], ["Mg", 0.5455, 0.5464, 0.7619], ["O", 0.9489, 0.9786, 0.9027], ["O", 0.3133, 0.4109, 0.8778]]}, "structure_after_r2scan": {"lattice_angstrom": [[11.361, 0.0, 0.0], [0.0, 11.361, 0.0], [0.0, 0.0, 31.84]], "sites_fractional": [["Ge", 0.0261, 0.9952, 0.4454], ["Ge", 0.2147, 0.2368, 0.4602], ["Ge", 0.9784, 0.4871, 0.4454], ["Ge", 0.2808, 0.7777, 0.4401], ["Ge", 0.484, 0.9949, 0.4467], ["Ge", 0.7806, 0.2533, 0.4574], ["Ge", 0.516, 0.5241, 0.4455], ["Ge", 0.7315, 0.7435, 0.4367], ["Ge", 0.1223, 0.3703, 0.4053], ["Ge", 0.3584, 0.1341, 0.4053], ["Ge", 0.1374, 0.8795, 0.3966], ["Ge", 0.3778, 0.6245, 0.3994], ["Ge", 0.6344, 0.366, 0.4059], ["Ge", 0.8787, 0.1199, 0.4048], ["Ge", 0.6196, 0.887, 0.399], ["Ge", 0.873, 0.6231, 0.3993], ["Ge", 0.0001, 0.2475, 0.358], ["Ge", 0.259, 0.0068, 0.3544], ["Ge", 0.0024, 0.7497, 0.3568], ["Ge", 0.2464, 0.4968, 0.358], ["Ge", 0.4981, 0.2507, 0.3594], ["Ge", 0.753, 0.0042, 0.3565], ["Ge", 0.5008, 0.7526, 0.3554], ["Ge", 0.744, 0.4964, 0.3566], ["Ge", 0.125, 0.125, 0.3122], ["Ge", 0.375, 0.375, 0.3122], ["Ge", 0.125, 0.625, 0.3122], ["Ge", 0.375, 0.875, 0.3122], ["Ge", 0.625, 0.125, 0.3122], ["Ge", 0.875, 0.375, 0.3122], ["Ge", 0.625, 0.625, 0.3122], ["Ge", 0.875, 0.875, 0.3122], ["Ge", 0.0, 0.0, 0.2676], ["Ge", 0.25, 0.25, 0.2676], ["Ge", 0.0, 0.5, 0.2676], ["Ge", 0.25, 0.75, 0.2676], ["Ge", 0.5, 0.0, 0.2676], ["Ge", 0.75, 0.25, 0.2676], ["Ge", 0.5, 0.5, 0.2676], ["Ge", 0.75, 0.75, 0.2676], ["Ge", 0.125, 0.375, 0.223], ["Ge", 0.375, 0.125, 0.223], ["Ge", 0.125, 0.875, 0.223], ["Ge", 0.375, 0.625, 0.223], ["Ge", 0.625, 0.375, 0.223], ["Ge", 0.875, 0.125, 0.223], ["Ge", 0.625, 0.875, 0.223], ["Ge", 0.875, 0.625, 0.223], ["Ge", 0.0, 0.25, 0.1784], ["Ge", 0.25, 0.0, 0.1784], ["Ge", 0.0, 0.75, 0.1784], ["Ge", 0.25, 0.5, 0.1784], ["Ge", 0.5, 0.25, 0.1784], ["Ge", 0.75, 0.0, 0.1784], ["Ge", 0.5, 0.75, 0.1784], ["Ge", 0.75, 0.5, 0.1784], ["Ge", 0.125, 0.125, 0.1338], ["Ge", 0.375, 0.375, 0.1338], ["Ge", 0.125, 0.625, 0.1338], ["Ge", 0.375, 0.875, 0.1338], ["Ge", 0.625, 0.125, 0.1338], ["Ge", 0.875, 0.375, 0.1338], ["Ge", 0.625, 0.625, 0.1338], ["Ge", 0.875, 0.875, 0.1338], ["Ge", 0.9972, 0.0039, 0.0898], ["Ge", 0.2554, 0.2432, 0.0887], ["Ge", 0.9993, 0.4982, 0.0909], ["Ge", 0.2517, 0.7508, 0.089], ["Ge", 0.4982, 0.0007, 0.0883], ["Ge", 0.7493, 0.2516, 0.0867], ["Ge", 0.5006, 0.5006, 0.0864], ["Ge", 0.7515, 0.7471, 0.0915], ["Ge", 0.1183, 0.3661, 0.0493], ["Ge", 0.3711, 0.1125, 0.039], ["Ge", 0.1197, 0.8733, 0.0477], ["Ge", 0.3735, 0.6319, 0.0413], ["Ge", 0.6271, 0.3755, 0.0389], ["Ge", 0.8768, 0.1268, 0.0424], ["Ge", 0.6302, 0.8746, 0.0484], ["Ge", 0.8747, 0.6219, 0.0475], ["Ge", 0.022, 0.2354, 0.9993], ["Ge", 0.2141, 0.0024, 0.9976], ["Ge", 0.9818, 0.7621, 0.0049], ["Ge", 0.2464, 0.4844, 0.0067], ["Ge", 0.4752, 0.2661, 0.9979], ["Ge", 0.7727, 0.9726, 0.0041], ["Ge", 0.5268, 0.7434, 0.0008], ["Ge", 0.7426, 0.5253, 0.9987], ["O", 0.3014, 0.711, 0.57], ["O", 0.6708, 0.4529, 0.7806], ["O", 0.0228, 0.7404, 0.8752], ["Mg", 0.9261, 0.291, 0.5995], ["Mg", 0.5137, 0.2225, 0.5033], ["O", 0.9418, 0.7356, 0.5539], ["O", 0.879, 0.04, 0.7241], ["Mg", 0.752, 0.8575, 0.6127], ["O", 0.9499, 0.6104, 0.6325], ["Mg", 0.2516, 0.0713, 0.6883], ["Mg", 0.0148, 0.7632, 0.6105], ["Mg", 0.139, 0.6157, 0.9139], ["Hf", 0.357, 0.3233, 0.8261], ["O", 0.2291, 0.3723, 0.7848], ["Hf", 0.8314, 0.4725, 0.7502], ["Mg", 0.0076, 0.1942, 0.5122], ["O", 0.6598, 0.0387, 0.8766], ["O", 0.9084, 0.8848, 0.6417], ["Mg", 0.0707, 0.8703, 0.915], ["O", 0.2296, 0.4905, 0.6506], ["O", 0.3501, 0.9748, 0.6509], ["Hf", 0.2726, 0.8408, 0.6155], ["O", 0.3634, 0.3803, 0.9966], ["O", 0.2559, 0.6539, 0.7352], ["Mg", 0.5388, 0.474, 0.5491], ["O", 0.7727, 0.6946, 0.882], ["O", 0.1608, 0.9614, 0.8636], ["O", 0.0299, 0.3186, 0.6497], ["O", 0.1154, 0.9171, 0.5891], ["O", 0.5459, 0.6728, 0.8632], ["Mg", 0.9053, 0.6293, 0.9157], ["O", 0.4735, 0.2609, 0.9421], ["O", 0.8792, 0.3823, 0.4712], ["O", 0.4714, 0.4954, 0.7055], ["Mg", 0.7052, 0.0146, 0.8188], ["Hf", 0.6853, 0.5994, 0.8346], ["Mg", 0.8507, 0.5932, 0.579], ["Mg", 0.7743, 0.7581, 0.7697], ["Mg", 0.482, 0.2916, 0.7026], ["O", 0.6127, 0.6935, 0.7821], ["O", 0.2769, 0.6973, 0.8899], ["Mg", 0.8144, 0.6499, 0.6679], ["Mg", 0.1218, 0.3614, 0.9096], ["O", 0.3904, 0.8735, 0.4657], ["Mg", 0.8621, 0.869, 0.5248], ["O", 0.7558, 0.7905, 0.4883], ["O", 0.7128, 0.4511, 0.8682], ["O", 0.2105, 0.4915, 0.9521], ["Mg", 0.3367, 0.5955, 0.6867], ["Mg", 0.6072, 0.2948, 0.7964], ["O", 0.2894, 0.0572, 0.7493], ["O", 0.423, 0.9888, 0.8991], ["O", 0.1512, 0.1958, 0.8959], ["O", 0.7001, 0.5424, 0.5429], ["Mg", 0.3039, 0.3117, 0.5454], ["Mg", 0.874, 0.832, 0.8623], ["Mg", 0.9929, 0.0169, 0.6151], ["O", 0.8984, 0.2198, 0.8762], ["O", 0.9345, 0.4331, 0.5627], ["O", 0.124, 0.6185, 0.806], ["O", 0.3472, 0.2436, 0.4889], ["O", 0.4103, 0.7386, 0.6465], ["Mg", 0.3649, 0.4086, 0.9341], ["Mg", 0.6463, 0.0979, 0.6532], ["O", 0.5065, 0.4977, 0.9189], ["O", 0.5401, 0.0481, 0.4955], ["O", 0.7322, 0.1764, 0.7963], ["O", 0.0986, 0.2408, 0.7305], ["O", 0.3218, 0.2327, 0.6845], ["O", 0.4187, 0.5064, 0.8105], ["O", 0.0465, 0.5645, 0.4874], ["O", 0.759, 0.2773, 0.5768], ["Mg", 0.963, 0.9652, 0.773], ["Mg", 0.0808, 0.6721, 0.7479], ["O", 0.5608, 0.0962, 0.5975], ["O", 0.7098, 0.6913, 0.6192], ["Mg", 0.2619, 0.0044, 0.809], ["O", 0.7275, 0.272, 0.9316], ["O", 0.8427, 0.6143, 0.7971], ["O", 0.6204, 0.6406, 0.4554], ["O", 0.4887, 0.5356, 0.604], ["Mg", 0.2177, 0.3102, 0.6427], ["Mg", 0.538, 0.7002, 0.6033], ["O", 0.8354, 0.7609, 0.7146], ["Mg", 0.4875, 0.8242, 0.7921], ["O", 0.8758, 0.8649, 0.9854], ["O", 0.7028, 0.0193, 0.9588], ["Mg", 0.7465, 0.1498, 0.7373], ["Hf", 0.6022, 0.3509, 0.9021], ["O", 0.9856, 0.1376, 0.5703], ["Mg", 0.7853, 0.3947, 0.5306], ["O", 0.9965, 0.3159, 0.9543], ["Mg", 0.5956, 0.2657, 0.5943], ["O", 0.2291, 0.7345, 0.4909], ["Mg", 0.4719, 0.045, 0.7489], ["O", 0.9943, 0.8935, 0.4859], ["O", 0.4548, 0.539, 0.498], ["Hf", 0.9764, 0.1854, 0.6927], ["Mg", 0.044, 0.8819, 0.6871], ["Mg", 0.073, 0.3844, 0.7605], ["O", 0.6539, 0.9248, 0.659], ["O", 0.5902, 0.1344, 0.7117], ["O", 0.8241, 0.1734, 0.6523], ["Mg", 0.6082, 0.6505, 0.9198], ["O", 0.6378, 0.6398, 0.9829], ["O", 0.0079, 0.495, 0.8921], ["Mg", 0.4889, 0.8736, 0.6757], ["Mg", 0.0534, 0.501, 0.6623], ["Mg", 0.8037, 0.1242, 0.5546], ["O", 0.3099, 0.8351, 0.8061], ["O", 0.596, 0.3193, 0.653], ["O", 0.6654, 0.2975, 0.4925], ["Mg", 0.8003, 0.9127, 0.6914], ["Mg", 0.0542, 0.7337, 0.5059], ["O", 0.2229, 0.9288, 0.9481], ["O", 0.033, 0.7128, 0.9552], ["O", 0.2565, 0.2, 0.5915], ["Mg", 0.3538, 0.837, 0.9152], ["Mg", 0.5845, 0.9707, 0.5513], ["Mg", 0.7585, 0.3307, 0.6709], ["Mg", 0.3904, 0.0907, 0.6052], ["O", 0.8502, 0.1563, 0.4964], ["Mg", 0.3133, 0.5545, 0.6019], ["O", 0.081, 0.0536, 0.6694], ["Mg", 0.2773, 0.8279, 0.7453], ["O", 0.8269, 0.8913, 0.8058], ["O", 0.7601, 0.9596, 0.5624], ["O", 0.7489, 0.4992, 0.6906], ["O", 0.9375, 0.3977, 0.7975], ["O", 0.8414, 0.2982, 0.7253], ["O", 0.5069, 0.7976, 0.948], ["O", 0.1341, 0.3046, 0.5059], ["O", 0.3312, 0.1464, 0.8375], ["Mg", 0.2676, 0.548, 0.7836], ["Mg", 0.2707, 0.2351, 0.7455], ["Mg", 0.5784, 0.9584, 0.9226], ["O", 0.5278, 0.275, 0.8517], ["Mg", 0.3731, 0.8329, 0.5289], ["O", 0.0026, 0.5196, 0.7252], ["Mg", 0.1797, 0.7629, 0.8399], ["O", 0.0005, 0.1041, 0.8079], ["Mg", 0.8833, 0.2407, 0.8145], ["Mg", 0.4982, 0.0839, 0.8528], ["O", 0.4483, 0.2738, 0.768], ["Mg", 0.4012, 0.5788, 0.8686], ["Mg", 0.2999, 0.5966, 0.5183], ["O", 0.5408, 0.99, 0.8021], ["Mg", 0.6415, 0.6877, 0.5167], ["O", 0.1492, 0.7791, 0.654], ["Mg", 0.2753, 0.0763, 0.8945], ["Mg", 0.1825, 0.0587, 0.5629], ["O", 0.2426, 0.4736, 0.5538], ["Mg", 0.8685, 0.3674, 0.915], ["O", 0.4461, 0.871, 0.7329], ["O", 0.5399, 0.7978, 0.5499], ["Mg", 0.7815, 0.1125, 0.911], ["O", 0.0849, 0.8523, 0.7462], ["O", 0.1211, 0.1212, 0.9834], ["O", 0.3352, 0.9651, 0.5653], ["O", 0.8089, 0.5138, 0.9496], ["Hf", 0.0286, 0.0975, 0.8688], ["Mg", 0.5764, 0.4932, 0.6572], ["O", 0.12, 0.1, 0.4749], ["Mg", 0.9854, 0.5485, 0.8317], ["O", 0.4807, 0.3148, 0.5539], ["Mg", 0.0806, 0.4507, 0.5336], ["Mg", 0.529, 0.5421, 0.7607], ["O", 0.9302, 0.9738, 0.8981], ["O", 0.2948, 0.4082, 0.8781]]}, "definitions": "The barrier for holes is the channel's valence edge less the insulator's, and that for electrons is the insulator's conduction edge less the channel's. By our own rule, the glass's valence edge passes over one filled level for every 20 anions, which in oxides usually puts it 0.2 to 0.7 eV under the highest, and with nitrogen can put it further. Its conduction edge passes over up to as many empty levels that are spread over fewer than ten atoms.", "run_times": ["r²SCAN and HSE06 on the channel's crystal in our DFT code (8 atoms): 44 s on 16 vCPUs (Intel Xeon).", "melt, quench and vibrations of the glass with PET-MAD, 6 runs (126 atoms): 3,063 to 3,180 s each on 4 vCPUs (AMD EPYC).", "r²SCAN relaxation of the glass in our DFT code, 6 runs (126 atoms): 109 to 370 s each on 16 vCPUs (AMD EPYC, Intel Xeon).", "levels of the glass in our DFT code, once with HSE06 and twice with dielectric-dependent PBE0, 6 runs (126 atoms): 371 to 721 s each on 16 vCPUs (AMD EPYC).", "melt and quench of the insulator on the channel with PET-MAD, 10 runs (257 atoms): 1,273 to 5,210 s each on 16 vCPUs (AMD EPYC).", "r²SCAN relaxation of the stack in our DFT code, 10 runs (257 atoms): 260 to 1,007 s each on 16 vCPUs (AMD EPYC, Intel Xeon)."]}